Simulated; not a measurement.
{"formula": "Bi3AsS6", "space_group": "Cmc2_1", "property": "piezoelectric response", "method": {"name": "r²SCAN+rVV10, from the Berry phases and stresses of strained cells, the Born charges and the vibrations at Γ, at 0 K, with the response to a field in r²SCAN", "program": "dft", "known_error": "In our tests of r²SCAN on three crystals like wurtzite, d₃₃ was 2 to 20% from the measured one, and a soft crystal's coefficients, or those whose electrons' and atoms' parts largely cancel, can be much further off."}, "notes": ["The coefficients are the independent ones of one domain, in Voigt's notation, with x along a and y in the plane of a and b. e is for a held strain, and d for a free crystal. Both change sign in the inverted crystal.", "The values leave out spin–orbit coupling.", "The remaining notes are on the crystal's structure and ground state.", "Without spin–orbit coupling, the gap in r²SCAN+rVV10 of a compound of Pb, Bi or Po can be far wider than the real one, as it is in PbTe and Bi₂Te₃.", "With spin–orbit coupling a gap in r²SCAN+rVV10 is usually too narrow, so it needn't be nearer the real one than the gap without."], "caution": "Some of these results are doubtful; see the notes after them.", "values": {"largest_longitudinal_e_C_per_m2": null, "largest_longitudinal_d_pC_per_N": null, "largest_shear_d_pC_per_N": null, "size_of_hydrostatic_d_pC_per_N": null, "largest_longitudinal_g_mV_m_per_N": null, "largest_thickness_coupling_k2_percent": null, "largest_shear_thickness_coupling_k2_percent": null, "largest_clamped_film_e31f_C_per_m2": null, "largest_harvesting_figure_GPa": null, "e_C_per_m2": null, "d_pC_per_N": null}, "structure": {"cell": {"a": 10.864, "b": 13.618, "c": 6.904}, "sites": [["Bi", "4a", 0, 0.1069, 0], ["Bi", "8b", 0.192, 0.3888, 0.025], ["As", "4a", 0, 0.3324, 0.5966], ["S", "4a", 0, 0.2688, 0.2079], ["S", "4a", 0, 0.4721, 0.8176], ["S", "8b", 0.1556, 0.2451, 0.7356], ["S", "8b", 0.169, 0.0266, 0.2393]], "relaxed_in": "r²SCAN+rVV10", "starting_structure": "a calculated one from the Alexandria database"}, "ground_state": {"method": "r²SCAN+rVV10", "program": "dft", "energy_above_hull_meV_per_atom": 89, "magnetic_order": "none"}, "notes_on_the_results": {"notes": ["No reliable coefficients were found. With the atoms free, the lowest eigenvalue of the elastic constants, which counts a shear's constant twice, is −10.0 GPa. That rests on the vibration at 11 cm⁻¹, a small error in which would change it greatly, so the calculation can't tell whether the crystal is mechanically stable. The lowest eigenvalue belongs to the strain ε₆, with x along a and y in the plane of a and b. What the strained cells gave in r²SCAN+rVV10 follows. Those numbers are for a cell that is held in this shape, and don't count as results. Elastic constants, with the atoms free and no field: C₁₁ = 75.7, C₁₂ = 26.5, C₁₃ = 24.0, C₂₂ = 55.0, C₂₃ = 31.0, C₃₃ = 36.1, C₄₄ = 14.9, C₅₅ = 11.8 and C₆₆ = −5.0 GPa. Piezoelectric stress coefficients, with x along a and y in the plane of a and b: e₁₅ = −0.57, e₂₄ = −0.44, e₃₁ = −0.37, e₃₂ = −1.52 and e₃₃ = 2.61 C/m².", "The lowest vibration at Γ, at 11 cm⁻¹, is too near zero to tell whether the crystal would distort."]}, "run_times": {"this_property": ["r²SCAN+rVV10 finite-difference Γ-point phonons with their ground state (20 atoms, 36 k-points): 6.8 min on 16 vCPUs (Intel Xeon).", "r²SCAN DFPT permittivity and Born charges with their ground state (20 atoms, 36 k-points, further k-points of its own for the field's response): 1.9 min on 16 vCPUs (Intel Xeon).", "r²SCAN+rVV10 single point with Berry-phase polarisation, 7 runs (20 atoms, 80 k-points): 18 to 31 s each on 16 vCPUs (Intel Xeon), summing to 2.8 min.", "Together these used 3.1 vCPU-hours."]}}